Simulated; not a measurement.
{"formula": "In3WO7", "space_group": "P1", "property": "lattice thermal conductivity", "of": {"temperature_K": 300}, "method": {"name": "harmonic phonons by finite displacements in r²SCAN+U", "program": "Our DFT code for the forces and phonopy 4.13 for the interpolation, with our own scripts for the force constants and sums", "known_error": "In our tests of r²SCAN, 11 of 136 crystals with a measured structure had an imaginary mode, and in 7 crystals whose lowest mode was at 20i to 73i cm⁻¹, VASP's lay within 9 cm⁻¹ of it."}, "notes": ["Wavevectors q are in the reciprocal axes of the conventional cell.", "The values leave out spin–orbit coupling.", "The remaining notes are on the crystal's structure and ground state.", "The gap in r²SCAN+U may be too narrow, but a U on Mo or W can also open a gap in a crystal that is really a metal.", "The magnetic orders were compared without spin–orbit coupling, which is strong on W, and can change which is lowest.", "r²SCAN+U can choose the wrong magnetic order, or give one to a crystal that really has none.", "A U can give moments to a compound with one d electron that really has none, as it does the metal SrVO₃, and VO₂, whose ions really pair.", "With a U, an order of the d orbitals can distort a crystal far more than it really does."], "caution": "Some of these results are doubtful; see the notes after them.", "structure": {"cell": {"a": 6.184, "b": 6.353, "c": 7.195, "alpha": 89.95, "beta": 89.95, "gamma": 71.29}, "sites": [["In", "1a", 0, 0, 0], ["In", "1a", 0.0063, 0.9527, 0.5007], ["In", "1a", 0.4748, 0.4747, 0.4954], ["In", "1a", 0.4873, 0.9997, 0.7533], ["In", "1a", 0.5186, 0.9523, 0.2532], ["In", "1a", 0.533, 0.4777, 0.9956], ["W", "1a", 0.0085, 0.4732, 0.2528], ["W", "1a", 0.9991, 0.4798, 0.7546], ["O", "1a", 0.0575, 0.5689, 0.504], ["O", "1a", 0.0982, 0.1348, 0.7257], ["O", "1a", 0.1148, 0.1471, 0.2858], ["O", "1a", 0.3088, 0.4659, 0.2163], ["O", "1a", 0.3187, 0.4138, 0.7788], ["O", "1a", 0.3815, 0.822, 0.5091], ["O", "1a", 0.3844, 0.833, 0.9956], ["O", "1a", 0.6211, 0.1199, 0.4961], ["O", "1a", 0.6229, 0.1298, 0.0088], ["O", "1a", 0.6873, 0.5438, 0.2772], ["O", "1a", 0.6984, 0.4889, 0.7163], ["O", "1a", 0.8934, 0.8081, 0.7832], ["O", "1a", 0.9102, 0.8202, 0.2273], ["O", "1a", 0.9484, 0.3756, 0.0044]], "relaxed_in": "r²SCAN+U (U = 3 eV on W)", "starting_structure": "a calculated one from the Alexandria database"}, "values": {"conductivity_W_per_m_K": null}, "ground_state": {"method": "r²SCAN+U", "program": "our DFT code", "energy_above_hull_meV_per_atom": 81, "magnetic_order": "antiferromagnetic"}, "notes_on_the_results": {"notes": ["No conductivity was calculated, since the Boltzmann equation needs every phonon to be real.", "There are imaginary modes at 2 of the 8 wavevectors that were calculated. The lowest calculated mode is 42i cm⁻¹ at q = (1/2, 1/2, 0). It has 57% of its kinetic energy on O and 43% on In. O moves furthest. So the crystal would distort at 0 K, unless zero-point motion prevents it. Heat can make such a structure stable, which harmonic phonons can't show.", "Its d or f orbitals are ordered, and how its modes split depends on which of their states the search found.", "The remaining notes are on the crystal's structure and ground state.", "The crystal's structure is within 0.1 Å of space group P2_1.", "The crystal's relaxation began in space group C222_1 with 22 atoms in the primitive cell, and didn't keep that symmetry."]}, "run_times": {"this_property": ["Our DFT code, r²SCAN+U single point, 595 runs (spin-polarised): from 56 s (44 atoms, 72 k-points) to 9.1 min (88 atoms, 36 k-points) on 16 vCPUs, summing to 42 h.", "Our DFT code, PBEsol+U single point, 3 runs (44 atoms, spin-polarised): from 22 s (20 k-points) to 59 s (84 k-points) on 16 vCPUs (Intel Xeon), summing to 1.8 min.", "Our DFT code, PBEsol+U search for the lowest filling of the orbitals (44 atoms, 6 k-points, spin-polarised, light settings): 5.8 min on 4 vCPUs (Intel Xeon).", "Our DFT code, PBEsol+U relaxation (44 atoms, 20 k-points, spin-polarised, 7 steps): 52 s on 16 vCPUs (Intel Xeon).", "Our DFT code, PBEsol+U single point with band energies, 2 runs (44 atoms, 84 k-points, spin-polarised): 37 s (bands at 7 k-points) and 2.7 min (bands at 84 k-points) on 16 vCPUs.", "Our DFT code, PBEsol+U DFPT permittivity and Born charges with their ground state (44 atoms, 45 k-points, further k-points of its own for the field's response, spin-polarised): 6.7 min on 16 vCPUs (Intel Xeon).", "phonopy, phonon spectrum and thermal properties from given force constants (22 atoms): 12 s on 4 vCPUs (AMD EPYC).", "phonopy, phonon density of states from given force constants (22 atoms): 6 s on 4 vCPUs (AMD EPYC).", "Together these used 670 vCPU-hours."]}}